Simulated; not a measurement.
{"material": "amorphous SiO₂/largely crystalline HfO₂ with an oxide layer of 50% Ge and 50% Tl", "family": "dipole layers between amorphous silica and largely crystalline hafnia", "design": {"dopant": "Tl", "codopant": "Ge", "share": 50}, "added_cations_1e14_per_cm2": {"Ge": 3.63, "Tl": 3.63}, "method": "Learned potentials made this structure. NEP89 quenched the two films, and PET-MAD relaxed them, and then, with every mass set to 25 u, melted the middle of the stack at 5000 K, held it at 3200 K for 4.5 ps, cooled it to 1400 K in 9 ps and then to 100 K, and relaxed it. r²SCAN at 500 eV (PAW, Γ point, dipole correction) then relaxed it for up to 12 steps, towards 0.12 eV/Å. Atoms tagged 0 stayed where the potentials put them, and those tagged 2 moved as one body. The undoped stacks' and crystalline oxides' values were calculated beforehand in the DFT code, with the same PAW files. A threshold shift is the vacuum step of a blank, which is the same stack with a layer of HfO₂, less this stack's.", "check_against_measurements": "This method missed its check: for six elements, differences between mean shifts were 0.32 V off, where 0.25 was allowed and predicting no change gives 0.44. That supports a large change's direction, and not its size. The other quantities are unchecked. No measured shift was compared for Ge. No measured shift was compared for Tl.", "limits": "There is no silicon channel, gate metal or fixed charge, and the layer was put at the interface by hand. The potentials have no explicit long-range electrostatics. PET-MAD's energies favour large dipoles more than r²SCAN's do, so it probably exaggerates differences between layers. The slab's free faces can set its gap. The melt's height is fixed by an assumed volume for each oxide, which the added thickness mostly repeats.", "note": "This is one small glass. Its step scatters from glass to glass by 0.6 to 1.2 V, depending on the layer, so only the mean of many is a prediction. A state's shares are as the DFT code divides it among the atoms, and another division would give other shares.", "zero_of_the_shifts": "The blank only adds HfO₂ to HfO₂, which should shift nothing, yet its vacuum step lies 0.26 ± 0.05 V from that of the stack with no layer, for an unknown cause. So the zero of these shifts is unsure by about that much, and those from the blank were mostly more negative than the measured ones.", "threshold_shift_of_all_cells_V": {"mean": -0.809, "standard_error": 0.084, "cells": 128, "mean_from_the_stack_with_no_layer": -0.544}, "r2SCAN": {"vacuum_step_hafnia_less_silica_eV": -0.477, "slab_gap_eV": 3.677, "highest_filled_state_shares": {"O": 0.77, "Si": 0.0, "Hf": 0.04, "Ge": 0.0, "Tl": 0.19}, "lowest_empty_state_shares": {"O": 0.32, "Si": 0.02, "Hf": 0.04, "Ge": 0.0, "Tl": 0.62}, "threshold_shift_V": -1.198, "largest_force_left_eV_per_angstrom": 0.081, "dopants": {"Ge": {"effective_coordination_number": 3.92, "oxygen_bond_angstrom": 1.745, "share_of_its_oxygens_on_Si": 0.19, "share_of_its_oxygens_on_Hf": 0.88}, "Tl": {"effective_coordination_number": 3.29, "oxygen_bond_angstrom": 2.598, "share_of_its_oxygens_on_Si": 0.43, "share_of_its_oxygens_on_Hf": 0.64}}, "Si_O_Si_bridges": 45, "oxygens_on_one_Si": 6, "O_O_bonds": 0}, "structure_from_the_learned_potentials": {"cell_angstrom": [10.5, 10.5, 29.0], "elements": "O O O Si O O O Si Si Si O O O O Si O O O O O O O O O O Si Si O O O Si Si O Si O O Si O O O Si Si Si O Si O O Si O O O O O O O O Si O Si O O Si Si O Si O Si Si O Si O O O Hf O O Hf O O Hf O O O Hf O O Hf Hf Hf O O Hf Hf O O O Hf Hf O O O O O O O Hf O Hf Hf Hf O O O O O O O Hf O O Hf O O Hf O Hf O O O Hf Hf O Hf O O O O O O O O Hf Hf O Ge O O Tl O O O Ge O Ge Ge Tl Tl O O O Tl O", "tags": "100111011010110110000010100110101110001000001010011100100010110000110111221221111112122221112211212222122111121212221111221121111111212112222121111111111111111111", "positions_angstrom": [[8.255, 10.081, 11.833], [8.244, 7.063, 5.1], [1.873, 1.411, 6.919], [4.152, 6.492, 13.852], [3.348, 5.797, 12.578], [2.373, 6.359, 10.145], [1.326, 9.439, 7.188], [6.66, 6.148, 10.683], [9.854, 2.672, 9.525], [7.905, 9.722, 8.395], [7.408, 2.192, 12.132], [9.821, 8.393, 6.378], [7.246, 7.578, 11.277], [3.472, 4.099, 10.408], [4.308, 3.884, 6.308], [1.941, 0.84, 11.632], [5.76, 3.08, 10.166], [9.495, 9.501, 8.725], [7.973, 9.884, 5.184], [5.726, 4.216, 5.585], [7.394, 2.097, 5.452], [3.8, 10.243, 7.413], [9.966, 1.394, 12.427], [7.485, 3.846, 7.501], [7.367, 5.909, 9.242], [7.238, 3.66, 5.888], [0.405, 1.994, 6.668], [0.622, 2.787, 10.506], [5.188, 3.305, 12.831], [1.698, 5.361, 7.655], [4.64, 9.216, 12.989], [2.68, 9.256, 8.036], [5.035, 6.248, 10.55], [2.046, 9.76, 11.195], [8.799, 1.583, 10.098], [7.784, 0.582, 7.514], [1.443, 4.853, 6.124], [3.001, 4.612, 5.614], [6.987, 4.864, 11.644], [8.394, 4.509, 5.11], [8.338, 4.94, 8.359], [3.43, 1.327, 7.309], [1.965, 6.646, 8.594], [0.536, 7.417, 8.651], [7.04, 9.207, 11.192], [4.382, 4.26, 7.912], [9.274, 4.182, 9.426], [0.031, 8.687, 7.781], [7.431, 8.528, 7.357], [2.442, 9.644, 9.609], [5.064, 7.643, 13.196], [5.76, 9.762, 11.968], [0.649, 3.451, 6.032], [0.347, 5.81, 5.321], [6.927, 9.657, 9.648], [4.195, 2.248, 6.221], [9.213, 5.822, 5.636], [9.158, 5.789, 7.263], [6.338, 3.34, 11.694], [9.852, 1.128, 5.788], [3.251, 9.212, 12.17], [0.9, 2.043, 11.933], [8.248, 0.815, 5.96], [3.086, 7.684, 7.975], [8.273, 8.459, 5.941], [10.147, 2.132, 8.064], [3.585, 5.619, 10.963], [4.382, 3.326, 9.296], [3.798, 1.894, 8.781], [8.576, 1.168, 11.648], [0.75, 8.96, 11.625], [4.582, 9.996, 14.385], [9.146, 1.006, 21.624], [5.222, 9.842, 22.325], [0.035, 2.696, 19.408], [3.948, 2.7, 23.523], [5.421, 6.163, 22.012], [9.689, 5.618, 20.115], [9.493, 5.356, 17.74], [4.29, 4.379, 19.268], [2.496, 3.917, 18.68], [4.916, 0.641, 17.663], [3.242, 7.245, 14.996], [2.841, 7.725, 23.269], [7.288, 6.831, 18.162], [1.054, 4.376, 21.83], [5.315, 2.63, 21.982], [7.775, 0.963, 23.161], [0.384, 6.372, 21.812], [5.991, 2.745, 15.614], [0.904, 2.74, 16.621], [8.778, 0.427, 18.628], [2.601, 4.378, 23.132], [3.402, 9.68, 23.718], [8.86, 3.651, 21.333], [7.111, 7.015, 20.926], [10.483, 2.574, 22.089], [3.945, 0.581, 19.47], [6.021, 8.111, 22.814], [6.87, 5.95, 23.51], [3.808, 4.283, 21.487], [6.336, 4.348, 21.606], [1.33, 3.038, 13.083], [8.735, 9.484, 23.123], [1.147, 8.32, 22.36], [9.169, 7.194, 18.97], [2.134, 7.531, 17.757], [5.924, 6.25, 16.782], [8.96, 3.885, 19.255], [7.996, 7.584, 22.684], [3.969, 5.64, 17.271], [9.144, 2.633, 23.642], [2.657, 9.747, 16.514], [1.47, 2.708, 23.695], [1.572, 6.134, 23.574], [1.125, 0.717, 22.154], [4.864, 6.284, 19.86], [6.285, 8.116, 19.424], [10.252, 0.403, 17.263], [2.186, 1.144, 18.617], [10.233, 9.813, 21.561], [3.875, 7.753, 21.611], [2.619, 9.451, 19.536], [6.424, 2.26, 17.575], [6.159, 0.02, 23.9], [4.593, 9.549, 16.375], [9.491, 7.911, 21.083], [7.48, 0.57, 17.101], [5.225, 9.624, 20.22], [3.172, 7.548, 19.564], [1.292, 3.728, 14.977], [5.915, 4.266, 18.044], [7.908, 4.276, 23.008], [4.8, 8.166, 18.011], [6.438, 0.901, 21.596], [1.758, 6.548, 20.321], [5.06, 5.392, 14.668], [6.669, 2.715, 23.491], [9.3, 6.009, 23.02], [3.825, 0.903, 21.647], [4.026, 5.991, 23.532], [1.169, 9.626, 17.957], [2.701, 1.099, 23.293], [4.869, 2.445, 19.708], [8.842, 4.66, 16.233], [7.759, 2.115, 19.229], [1.372, 5.559, 15.723], [10.439, 6.798, 11.671], [3.27, 3.362, 15.014], [7.953, 9.15, 19.212], [5.943, 7.994, 15.822], [1.403, 2.647, 18.262], [10.225, 8.215, 17.742], [2.6, 6.444, 16.504], [4.902, 3.554, 14.558], [8.985, 1.291, 15.259], [1.191, 9.603, 14.276], [10.458, 10.115, 19.658], [8.315, 3.241, 17.156], [9.764, 4.157, 14.869], [8.087, 8.049, 14.823], [7.527, 5.672, 15.69]]}, "structure_after_r2SCAN": {"cell_angstrom": [10.5, 10.5, 29.0], "elements": "O O O Si O O O Si Si Si O O O O Si O O O O O O O O O O Si Si O O O Si Si O Si O O Si O O O Si Si Si O Si O O Si O O O O O O O O Si O Si O O Si Si O Si O Si Si O Si O O O Hf O O Hf O O Hf O O O Hf O O Hf Hf Hf O O Hf Hf O O O Hf Hf O O O O O O O Hf O Hf Hf Hf O O O O O O O Hf O O Hf O O Hf O Hf O O O Hf Hf O Hf O O O O O O O O Hf Hf O Ge O O Tl O O O Ge O Ge Ge Tl Tl O O O Tl O", "tags": "100111011010110110000010100110101110001000001010011100100010110000110111221221111112122221112211212222122111121212221111221121111111212112222121111111111111111111", "positions_angstrom": [[8.096, 10.111, 11.853], [8.244, 7.063, 5.1], [1.873, 1.411, 6.919], [4.091, 6.376, 13.792], [3.272, 5.699, 12.534], [2.347, 6.337, 10.134], [1.326, 9.439, 7.188], [6.613, 6.142, 10.666], [9.816, 2.649, 9.516], [7.905, 9.722, 8.395], [7.397, 2.237, 12.127], [9.821, 8.393, 6.378], [7.18, 7.583, 11.241], [3.434, 4.057, 10.377], [4.308, 3.884, 6.308], [1.922, 0.754, 11.648], [5.773, 3.102, 10.124], [9.495, 9.501, 8.725], [7.973, 9.884, 5.184], [5.726, 4.216, 5.585], [7.394, 2.097, 5.452], [3.8, 10.243, 7.413], [9.938, 1.335, 12.365], [7.485, 3.846, 7.501], [7.362, 5.902, 9.242], [7.238, 3.66, 5.888], [0.405, 1.994, 6.668], [0.62, 2.694, 10.442], [5.094, 3.234, 12.732], [1.698, 5.361, 7.655], [4.508, 9.077, 12.894], [2.68, 9.256, 8.036], [4.99, 6.206, 10.498], [1.95, 9.688, 11.154], [8.738, 1.576, 10.078], [7.784, 0.582, 7.514], [1.443, 4.853, 6.124], [3.001, 4.612, 5.614], [6.926, 4.879, 11.657], [8.394, 4.509, 5.11], [8.338, 4.94, 8.359], [3.43, 1.327, 7.309], [1.965, 6.646, 8.594], [0.536, 7.417, 8.651], [6.935, 9.206, 11.164], [4.382, 4.26, 7.912], [9.269, 4.172, 9.424], [0.031, 8.687, 7.781], [7.431, 8.528, 7.357], [2.439, 9.645, 9.595], [4.988, 7.523, 13.107], [5.574, 9.675, 11.843], [0.649, 3.451, 6.032], [0.347, 5.81, 5.321], [6.902, 9.671, 9.624], [4.195, 2.248, 6.221], [9.213, 5.822, 5.636], [9.158, 5.789, 7.263], [6.303, 3.347, 11.669], [9.852, 1.128, 5.788], [3.084, 9.017, 12.135], [0.877, 1.966, 11.869], [8.248, 0.815, 5.96], [3.086, 7.684, 7.975], [8.273, 8.459, 5.941], [10.147, 2.132, 8.064], [3.547, 5.572, 10.931], [4.381, 3.32, 9.284], [3.798, 1.894, 8.781], [8.516, 1.169, 11.633], [0.583, 8.959, 11.444], [4.461, 9.85, 14.29], [8.953, 0.707, 21.461], [5.03, 9.543, 22.162], [-0.159, 2.416, 19.21], [3.756, 2.401, 23.36], [5.229, 5.864, 21.849], [9.498, 5.33, 19.962], [9.348, 5.078, 17.585], [4.104, 4.097, 19.121], [2.316, 3.632, 18.516], [4.742, 0.356, 17.53], [3.204, 7.129, 14.953], [2.649, 7.426, 23.106], [7.121, 6.527, 18.032], [0.861, 4.077, 21.667], [5.123, 2.33, 21.819], [7.583, 0.664, 22.998], [0.192, 6.073, 21.649], [5.836, 2.512, 15.48], [0.769, 2.474, 16.437], [8.602, 0.136, 18.436], [2.409, 4.08, 22.969], [3.21, 9.381, 23.555], [8.667, 3.344, 21.164], [6.914, 6.732, 20.764], [10.291, 2.275, 21.926], [3.748, 0.298, 19.326], [5.828, 7.812, 22.651], [6.678, 5.651, 23.347], [3.615, 3.984, 21.324], [6.144, 4.049, 21.442], [1.303, 3.013, 12.962], [8.543, 9.185, 22.96], [0.955, 8.021, 22.197], [8.999, 6.906, 18.799], [1.929, 7.298, 17.627], [5.756, 6.02, 16.637], [8.771, 3.612, 19.096], [7.804, 7.285, 22.521], [3.784, 5.396, 17.135], [8.952, 2.334, 23.479], [2.496, 9.51, 16.386], [1.278, 2.41, 23.532], [1.38, 5.835, 23.41], [0.933, 0.418, 21.991], [4.677, 5.997, 19.7], [6.11, 7.832, 19.269], [10.084, 0.124, 17.074], [1.996, 0.865, 18.467], [10.04, 9.514, 21.398], [3.683, 7.454, 21.448], [2.429, 9.174, 19.396], [6.228, 1.986, 17.451], [5.967, -0.279, 23.737], [4.447, 9.28, 16.241], [9.298, 7.619, 20.914], [7.285, 0.291, 16.929], [5.014, 9.311, 20.053], [2.993, 7.274, 19.432], [1.155, 3.578, 14.866], [5.738, 3.988, 17.91], [7.715, 3.977, 22.845], [4.632, 7.858, 17.835], [6.246, 0.602, 21.433], [1.573, 6.256, 20.149], [4.946, 5.23, 14.59], [6.477, 2.416, 23.328], [9.108, 5.71, 22.857], [3.633, 0.604, 21.484], [3.834, 5.692, 23.368], [0.981, 9.341, 17.819], [2.508, 0.8, 23.13], [4.683, 2.156, 19.546], [8.668, 4.396, 16.084], [7.579, 1.814, 19.055], [1.239, 5.436, 15.502], [10.34, 6.804, 11.621], [3.144, 3.204, 14.937], [7.768, 8.864, 19.041], [5.874, 7.787, 15.703], [1.224, 2.368, 18.091], [10.003, 7.952, 17.534], [2.458, 6.254, 16.37], [4.767, 3.384, 14.461], [8.747, 1.086, 15.112], [1.12, 9.747, 14.291], [10.266, 9.819, 19.489], [8.136, 2.971, 16.998], [9.619, 3.909, 14.733], [8.101, 7.847, 14.887], [7.378, 5.432, 15.554]]}, "run_times": ["melt and quench of 2 cells with the learned potential PET-MAD, 64 runs (162 atoms): 2,270 to 5,699 s each on 4 vCPUs (AMD EPYC, Intel Xeon).", "r²SCAN relaxation, 128 runs (162 atoms): 89 to 699 s each on 16 vCPUs (AMD EPYC, Intel Xeon).", "HSE06 single point, 4 runs (162 atoms): 408 to 1,136 s each on 16 vCPUs (AMD EPYC, Intel Xeon)."]}